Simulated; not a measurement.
{"formula": "LaAu9Ga3", "space_group": "C2/m", "property": "Bader charges", "method": {"name": "r²SCAN, with Bader's analysis of the density", "program": "our DFT code", "known_error": "In our tests on over 100 crystals, our DFT code's and VASP's mean charges of an element differed by 0.01 e in the median, and by about 0.3 e at most, in perchlorates, where our DFT code's match a calculation with all the electrons."}, "notes": ["Sites are numbered by element in the order of the structure's list, and are given only where an element's atoms differ by 0.05 e or more.", "A Bader charge is not an oxidation state: in a salt it's usually smaller, and in an alloy it also counts how the atoms share the space.", "Our own script averages the atoms' charges, and gives any maximum of the density on a bond between two like atoms of a non-metal or metalloid to those atoms.", "Electrons between the atoms, as in an electride, count as an atom's unless the density has a maximum there.", "The values leave out spin–orbit coupling."], "structure": {"cell": {"a": 5.395, "b": 13.559, "c": 6.864, "beta": 106.53}, "sites": [["La", "2a", 0, 0, 0], ["Au", "2c", 0, 0, 0.5], ["Au", "8j", 0.069, 0.3922, 0.2147], ["Au", "8j", 0.1207, 0.1794, 0.3333], ["Ga", "2d", 0, 0.5, 0.5], ["Ga", "4e", 0.25, 0.25, 0]], "relaxed_in": "r²SCAN", "starting_structure": "a calculated one from the Alexandria database"}, "values": {"mean_charges_e": {"La": 1.76, "Au": -0.4, "Ga": 0.63}, "charges_of_unlike_sites_e": {"Au1": -0.36, "Au2": -0.47, "Au3": -0.35, "Ga1": 0.7, "Ga2": 0.59}, "mean_basin_volumes_Å3": {"La": 20.7, "Au": 20.2, "Ga": 12.6}}, "ground_state": {"method": "r²SCAN", "program": "our DFT code", "energy_above_hull_meV_per_atom": 35, "magnetic_order": "none"}, "run_times": {"this_property": ["Our DFT code, r²SCAN single point with Bader charges (13 atoms, 420 k-points): 65 s on 16 vCPUs (Intel Xeon)."]}}